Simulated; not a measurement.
{"formula": "K2BaZn2Se4", "space_group": "C2/m", "property": "Bader charges", "method": {"name": "r²SCAN+rVV10, with Bader's analysis of the density", "program": "our DFT code", "known_error": "In our tests on over 100 crystals, our DFT code's and VASP's mean charges of an element differed by 0.01 e in the median, and by about 0.3 e at most, in perchlorates, where our DFT code's match a calculation with all the electrons."}, "notes": ["Sites are numbered by element in the order of the structure's list, and are given only where an element's atoms differ by 0.05 e or more.", "A Bader charge is not an oxidation state: in a salt it's usually smaller, and in an alloy it also counts how the atoms share the space.", "Our own script averages the atoms' charges, and gives any maximum of the density on a bond between two like atoms of a non-metal or metalloid to those atoms.", "The remaining notes are on the crystal's structure and ground state.", "The gap in r²SCAN+rVV10 is typically 20 to 30% too narrow, by our tests."], "values": {"mean_charges_e": {"K": 0.82, "Ba": 1.42, "Zn": 0.75, "Se": -1.14}, "charges_of_unlike_sites_e": {"Se1": -1.06, "Se2": -1.22}, "mean_basin_volumes_Å3": {"K": 22.2, "Ba": 27.4, "Zn": 14.9, "Se": 39.5}}, "structure": {"cell": {"a": 16.934, "b": 4.219, "c": 8.707, "beta": 118.37}, "sites": [["K", "4i", 0.1173, 0, 0.5771], ["Ba", "2a", 0, 0, 0], ["Zn", "4i", 0.3284, 0, 0.0354], ["Se", "4i", 0.2193, 0, 0.1564], ["Se", "4i", 0.4817, 0, 0.2582]], "relaxed_in": "r²SCAN+rVV10", "starting_structure": "a calculated one from the Alexandria database"}, "ground_state": {"method": "r²SCAN+rVV10", "program": "our DFT code", "energy_above_hull_meV_per_atom": 49, "magnetic_order": "none"}, "notes_on_the_results": {"notes": ["The basins leave out 5% of the cell, where the density is under 0.001 electrons per bohr³."]}, "run_times": {"this_property": ["Our DFT code, r²SCAN+rVV10 single point with Bader charges (9 atoms, 144 k-points): 53 s on 4 vCPUs (Intel Xeon)."]}}